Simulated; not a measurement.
{"formula": "NaMnF3", "space_group": "Pnma", "property": "the elastic constants, and the bulk, shear and Young's moduli", "method": {"name": "small strains, starting from the crystal as relaxed in optB88-vdW", "program": "VASP 6.6.1", "run_in": "optB88-vdW", "as_run": ["VASP strained the relaxed crystal, in optB88-vdW."], "in_general": "The cell is strained slightly along each independent direction, its atoms are relaxed, and the elastic constants are read from the stresses, in the ground state's own method and magnetic order. The moduli are Hill's means for a dense polycrystal at 0 K. They say how a perfect crystal gives at first, and nothing of when it yields or breaks. Our DFT code, VASP or ABINIT gives the forces and stresses, and our own scripts fit the constants to them. Outside our DFT code they also relax the atoms, and they correct VASP's stress for its cutoff."}, "notes": ["VASP strained the relaxed crystal, in optB88-vdW."], "structure": {"cell": {"a": 5.769, "b": 7.992, "c": 5.514}, "sites": [["Na", "4c", 0.0612, 0.25, 0.5179], ["Mn", "4a", 0, 0, 0], ["F", "4c", 0.4459, 0.25, 0.378], ["F", "8d", 0.1957, 0.5641, 0.3095]], "relaxed_in": "optB88-vdW", "starting_structure": "a measured one from the Crystallography Open Database"}, "values": {"bulk_modulus_in_GPa": 66, "shear_modulus_in_GPa": 26, "Young's_modulus_in_GPa": 70}, "notes_on_the_results": {"notes": ["Elastic constants in GPa (atoms relaxed under strains of about 1%, x along a and y in the plane of a and b): C₁₁ = 119, C₁₂ = 46.1, C₁₃ = 54.3, C₂₂ = 103, C₂₃ = 41.1, C₃₃ = 91.4, C₄₄ = 20.7, C₅₅ = 29.0, C₆₆ = 26.4.", "A polycrystal, by Hill's mean: bulk modulus 65.6 GPa, shear modulus 26.3 GPa, Young's modulus 69.6 GPa, Poisson's ratio 0.32."]}, "run_times": {"this_calculation": ["The learned potential PET-OMat, finite-difference Hessian to precondition DFT's relaxation, 7 runs (20 atoms): 11 to 12 s each on 4 vCPUs (AMD EPYC), summing to 83 s.", "VASP, optB88-vdW relaxation in a fixed cell for the elastic constants, 7 runs (20 atoms, 72 k-points, spin-polarised): from 5.1 min (2 steps) to 23 min (4 steps) on 32 vCPUs, summing to 76 min.", "Together these used 41 vCPU-hours."]}}